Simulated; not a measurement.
{"formula": "Y6PdAl2", "space_group": "P4_2/mnm", "property": "orbital make-up of the electronic states", "method": {"name": "r²SCAN, with Löwdin's projections of the states", "program": "our DFT code", "known_error": "In our tests on 61 crystals, our DFT code and VASP agreed within 0.05 eV on a centre and 1 point on a share nine times in ten, but another choice of orbitals often changes a share by 10 to 60% of itself, and typically moves a centre by 0.1 eV, or by 0.3 for an early metal's d and 0.7 for a metal's p."}, "notes": ["Our DFT code projects the states on free atoms' orbitals, made orthogonal by Löwdin's method, and our own script averages over energy, so counts and shares are approximate.", "A shell's centre is the mean energy of the middle 80% of its filled states, over all its element's atoms, and its marks are the means around their 10% and 90% points. Its count includes its share of the bonds, so a formally empty shell has one too.", "Energies are from the Fermi level, and states are counted down to −12 eV, or −17 for Y 4d and Al 3p. A shell may have gaps between its marks, so its centre is a mean and needn't be a level. Weight in a distant band can pull a mark far out, and the centre too.", "Densities of states are of both spins, and are converged to about 5%, except beside narrow peaks and in dips. Those at the Fermi level are averaged over about 0.1 eV, so beside a steep edge they take in its tail.", "The rest of the states lies in shells that aren't named, such as most elements' outer s, or in no orbital, as between the atoms. Most metals' empty p shells aren't projected on, so their neighbours' counts and shares take in part of that weight.", "The d shell of Y is wide enough to take in part of the neighbours' states, so its weight in the filled states and at the Fermi level can be too high."], "structure": {"cell": {"a": 9.796, "c": 4.991}, "sites": [["Y", "4f", 0.3822, 0.3822, 0], ["Y", "8i", 0.0282, 0.3042, 0], ["Pd", "2a", 0, 0, 0], ["Al", "4g", 0.2912, 0.7088, 0]], "relaxed_in": "r²SCAN", "starting_structure": "a calculated one from the Alexandria database"}, "values": {"filled_shells": {"Y 4d": {"electrons_per_atom": 2.0, "centre_eV": -1.5, "lower_mark_eV": -4.0, "upper_mark_eV": -0.2}, "Pd 4d": {"electrons_per_atom": 9.3, "centre_eV": -3.6, "lower_mark_eV": -3.9, "upper_mark_eV": -2.8}, "Al 3p": {"electrons_per_atom": 2.5, "centre_eV": -1.75, "lower_mark_eV": -3.5, "upper_mark_eV": -0.5}}, "states_at_the_fermi_level_per_eV_per_atom": 0.77, "mean_states_per_eV_per_atom_in_ranges_from_the_fermi_level": {"−1.5 to 0 eV": 0.8, "−0.3 to 0 eV": 0.82, "0 to 0.3 eV": 0.82, "0 to 1.5 eV": 1.1}, "shares_at_the_fermi_level_percent": {"Y 4d": 78, "Al 3p": 9, "Pd 4d": 3, "the rest": 11}, "states_at_the_fermi_level_per_eV_per_atom_of_its_element": {"Y 4d": 0.89, "Pd 4d": 0.18, "Al 3p": 0.3}}, "ground_state": {"method": "r²SCAN", "program": "our DFT code", "energy_above_hull_meV_per_atom": 71, "magnetic_order": "none"}, "notes_on_the_results": {"notes": ["Within 1.5 eV of the Fermi level the density of states, per eV and atom and averaged over about 0.1 eV, is highest (1.50) at +0.70 eV. It stays above half of that from −0.78 to +1.38 eV. Within 1.5 eV of the Fermi level it is lowest (0.66) at −1.20 eV."]}, "run_times": {"this_property": ["Our DFT code, r²SCAN single point with density of states (18 atoms, 112 k-points, 637-point k-mesh for the density of states): 31 s on 16 vCPUs (AMD EPYC)."]}}